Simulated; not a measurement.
{"formula": "LiRhSe2", "space_group": "P-3m1", "property": "relaxed structure and formation energy", "method": {"name": "r²SCAN", "program": "dft", "known_error": "On compounds other than oxides and halides in our tests, it missed measured formation enthalpies by 0.06 eV per atom and volumes by 1.6% on average. Its competing phases and elements may have used any of our builds. Put on one zero, their energies agreed within 0.13 meV per atom in nine of ten, but about one magnetic run in fifty ended in another state."}, "notes": ["A learned potential took the relaxation's first steps, and DFT finished it. No distortion of lower symmetry was looked for, except any that an order of spins or orbitals brings, so the crystal may be unstable against one.", "The hull is built from a list of measured and predicted phases of these elements, in the same method. Most of those were relaxed by a learned potential and then loosely by DFT, which in a few left the potential's cell as it was.", "In our tests the cohesive energies of 22 transition metals missed by 0.4 eV per atom on average, and a compound carries its elements' errors in proportion.", "The formation energy is relative to bcc Li, fcc Rh and trigonal Se.", "Our list of phases has no other structure of this formula, so none was compared."], "values": {"formation_energy_eV_per_atom": -0.867, "energy_above_hull_meV_per_atom": 0, "cohesive_energy_eV_per_atom": 3.89, "band_gap_eV": 0.78, "gap_is_direct": false, "least_direct_gap_eV": 0.92, "density_g_per_cm3": 6.17, "volume_Å3_per_atom": 18.03, "magnetic_order": "none", "dimensions_of_bonding": 3, "is_polar": false, "nearest_neighbours_Å": {"Rh–Se": 2.52, "Li–Se": 2.74}, "neighbours": {"Li": "6 Se at 2.74 Å and 2 Rh at 2.95 Å [LiSe₆ octahedron, angles 87 to 93°]", "Rh": "6 Se at 2.52 Å and 2 Li at 2.95 Å [RhSe₆ octahedron, angles 83 to 97°]", "Se": "3 Rh at 2.52 Å and 3 Li at 2.74 Å"}, "shortest_distances_of_other_pairs_Å": {"Li–Li": 3.76, "Rh–Rh": 3.76}, "lowest_mixture_of_other_formulas": [{"formula": "Rh2Se3", "space_group": "Pbcn", "share_of_atoms": 0.625, "formation_energy_eV_per_atom": -0.512, "structure_is_from": "the Materials Project"}, {"formula": "Li2Se", "space_group": "Fm-3m", "share_of_atoms": 0.375, "formation_energy_eV_per_atom": -1.429, "structure_is_from": "the Materials Project"}], "energy_above_that_mixture_meV_per_atom": -11}, "structure": {"cell": {"a": 3.756, "c": 5.902}, "sites": [["Li", "1a", 0, 0, 0], ["Rh", "1b", 0, 0, 0.5], ["Se", "2d", "1/3", "2/3", 0.284]], "relaxed_in": "r²SCAN", "before_relaxation": {"source": "a calculated one from the Open Quantum Materials Database", "space_group": "P-3m1", "cell": {"a": 3.804, "c": 5.809}, "sites": [["Li", "1a", 0, 0, 0], ["Rh", "1b", 0, 0, 0.5], ["Se", "2d", "1/3", "2/3", 0.2837]]}}, "notes_on_the_results": {"notes": ["Through its 6 Se, Li shares faces with 2 Rh, edges with 6 Li, and corners with 12 Rh. Through its 6 Se, Rh shares faces with 2 Li, edges with 6 Rh, and corners with 12 Li.", "The relaxed crystal is itself among the listed phases, one from OQMD.", "No moments survive from a start with parallel spins.", "The band gap is indirect, from a point near k = (0.18, 0.01, 0.23) to a point near k = (0.29, 0.29, 0). The least direct gap lies at a point near k = (0.26, 0, 0.28). Here k is in the reciprocal axes of the conventional cell.", "At its size, the gap in r²SCAN is typically 20 to 40% too narrow, by our tests, and can be under half the real one."]}, "run_times": {"relaxation_and_ground_state": ["The learned potential PET-MAD, first guess at the structure, which DFT may not use (4 atoms): 14 s on 4 vCPUs (AMD EPYC).", "r²SCAN single point, 3 runs (4 atoms): from 5 s (144 k-points, spin-polarised) to 13 s (700 k-points) on 4 vCPUs (Intel Xeon), summing to 25 s.", "r²SCAN relaxation (4 atoms, 288 k-points, 6 steps): 7 s on 4 vCPUs (Intel Xeon).", "r²SCAN single point with band energies, 3 runs (4 atoms, 384 k-points): from 4 s (bands at 45 k-points) to 8 s (bands at 192 k-points) on 4 vCPUs (Intel Xeon), summing to 18 s.", "Together these used 4.3 vCPU-minutes."]}}